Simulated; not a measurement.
{"formula": "Mg2GaTaN4", "space_group": "Pmn2_1", "property": "refractive index and optical absorption", "method": {"name": "r²SCAN by independent particles, moved to HSE06's gap, without excitons, local fields, phonons or spin–orbit coupling", "program": "dft", "known_error": "In our tests on 54 crystals with direct gaps over 1.2 eV, it missed the refractive index measured below the gap by 3% on average, while Abbe numbers were about a quarter too high, and absorption near the edge was often only half the measured."}, "notes": ["Coordinates of k are in the reciprocal axes of the conventional cell.", "The remaining notes are on the crystal's structure and ground state.", "The gap in r²SCAN is typically 20 to 30% too narrow, by our tests."], "structure": {"cell": {"a": 6.621, "b": 5.839, "c": 5.23}, "sites": [["Mg", "4b", 0.2497, 0.1668, 0], ["Ga", "2a", 0, 0.3329, 0.4935], ["Ta", "2a", 0, 0.6603, 0.9943], ["N", "2a", 0, 0.3493, 0.1199], ["N", "2a", 0, 0.6479, 0.6251], ["N", "4b", 0.2484, 0.8201, 0.096]], "relaxed_in": "r²SCAN", "starting_structure": "a calculated one from the Alexandria database"}, "values": {"refractive_index_at_long_wavelengths": 2.22, "electronic_permittivity": 4.93, "refractive_index_at_589_nm": 2.29, "refractive_index_at_589_nm_by_polarisation": {"along a": 2.3, "along b": 2.23, "along c": 2.32}, "birefringence_at_long_wavelengths": 0.071, "birefringence_at_589_nm": 0.082, "abbe_number": 27, "onset_of_direct_absorption_at_1_per_μm_eV": 4.76, "onset_above_band_gap_eV": 0.42, "onset_of_direct_absorption_at_10_per_μm_eV": 5.32, "direct_absorption_at_589_nm_per_μm": 0, "efficiency_of_an_ideal_solar_cell_0.5_μm_thick_by_direct_absorption_percent": 0.0}, "ground_state": {"method": "r²SCAN", "program": "dft", "energy_above_hull_meV_per_atom": 62, "magnetic_order": "none"}, "notes_on_the_results": {"notes": ["Every transition is moved up by 0.79 eV, which makes the least direct gap 4.50 eV, as in HSE06. The band gap in HSE06 is 4.34 eV, and without phonons nothing is absorbed between the two.", "The transition across r²SCAN's least direct gap, at a point near k = (0, 0.25, 0), is weak: its Kane energy 2|p|²/m is 0.10 eV, as a mean over polarisations (0.31 along a, 0.00 along b and 0.00 along c). The first transition at that point whose mean Kane energy is 1 eV or more lies 1.24 eV higher.", "Some polarisation reaches 1 per μm at 4.70 eV, and at 5.07 eV all of them do, a spread of 0.37 eV. By axis, it is first reached at 4.70 eV along a, 5.07 eV along b and 4.92 eV along c.", "Up to 12 eV, the mean ε₂, smoothed, has peaks of 9.1 at 6.8 eV and 8.9 at 7.5 eV.", "The onsets share the error of HSE06's gap. In our tests on crystals other than halides to which it gave 4 to 6 eV, HSE06 missed 14 measured band gaps by 0.4 eV on average, nearly always too narrow, and 28 edges of absorption by as much, either way."]}, "run_times": {"this_property": ["HSE06 single point with band energies (16 atoms, 36 k-points, bands at 11 k-points): 27 s on 16 vCPUs (AMD EPYC).", "r²SCAN single point with independent-particle optics, 2 runs (16 atoms, 96 k-points): 22 s (1 k-point for the optics, 37 empty bands) and 4.7 min (56 empty bands) on 4 vCPUs (AMD EPYC).", "Together these used 27 vCPU-minutes."]}}